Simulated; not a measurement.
{"formula": "Rb2LiVSe4", "space_group": "Fddd", "property": "orbital make-up of the electronic states", "method": {"name": "r²SCAN+rVV10, with Löwdin's projections of the states", "program": "our DFT code", "known_error": "In our tests on 61 crystals, our DFT code and VASP agreed within 0.05 eV on a centre and 1 point on a share nine times in ten, but another choice of orbitals often changes a share by 10 to 60% of itself, and typically moves a centre by 0.1 eV, or by 0.3 for an early metal's d and 0.7 for a metal's p."}, "notes": ["Our DFT code projects the states on free atoms' orbitals, made orthogonal by Löwdin's method, and our own script averages over energy, so counts and shares are approximate.", "A shell's centre is the mean energy of the middle 80% of its filled states, over all its element's atoms, and its marks are the means around their 10% and 90% points. Its count includes its share of the bonds, so a formally empty shell has one too.", "Energies are from the valence-band top, and states are counted down to −17 eV. A shell may have gaps between its marks, so its centre is a mean and needn't be a level. Weight in a distant band can pull a mark far out, and the centre too.", "The shares of the highest filled and the lowest empty state are means over any states that are degenerate with them. Those within 0.3 eV can differ, since a flatter band nearby can outweigh that state.", "The rest of the states lies in shells that aren't named, such as most elements' outer s, or in no orbital, as between the atoms. Most metals' empty p shells aren't projected on, so their neighbours' counts and shares take in part of that weight.", "These states are calculated without spin–orbit coupling, which would split Rb 4p and Se 4p.", "The remaining notes are on the crystal's structure and ground state.", "The gap in r²SCAN+rVV10 is typically 20 to 30% too narrow, by our tests."], "values": {"filled_shells": {"Rb 4p": {"electrons_per_atom": 6.0, "centre_eV": -10.4, "lower_mark_eV": -10.5, "upper_mark_eV": -10.3}, "V 3d": {"electrons_per_atom": 3.8, "centre_eV": -2.11, "lower_mark_eV": null, "upper_mark_eV": -1.7}, "Se 4p": {"electrons_per_atom": 4.8, "centre_eV": -1.71, "lower_mark_eV": -2.7, "upper_mark_eV": -0.4}}, "shares_within_0.3_eV_of_the_valence_band_top_percent": {"Se 4p": 97, "V 3d": 1, "the rest": 2}, "shares_within_0.3_eV_of_the_conduction_band_bottom_percent": {"V 3d": 72, "Se 4p": 22, "the rest": 6}, "shares_of_the_highest_filled_state_percent": {"Se 4p": 98, "V 3d": 1, "the rest": 1}, "shares_of_the_lowest_empty_state_percent": {"V 3d": 75, "Se 4p": 17, "the rest": 8}}, "structure": {"origin_choice": 2, "cell": {"a": 6.037, "b": 13.368, "c": 23.784}, "sites": [["Rb", "16g", 0.125, 0.125, 0.4453], ["Li", "8a", 0.125, 0.125, 0.125], ["V", "8b", 0.125, 0.125, 0.625], ["Se", "32h", 0.0945, 0.277, 0.9302]], "relaxed_in": "r²SCAN+rVV10", "starting_structure": "a calculated one, made by putting other elements into a structure from the Materials Project or the Crystallography Open Database and relaxing it with the learned potential PET-OMat"}, "ground_state": {"method": "r²SCAN+rVV10", "program": "our DFT code", "energy_above_hull_meV_per_atom": 0, "magnetic_order": "none"}, "notes_on_the_results": {"notes": ["Part of V 3d lies far down, among the s bands, which pull its lower mark down to −4.3 eV, so that isn't given as a value.", "The highest energy at which Rb 4p holds most of the states is −10.24 eV, and the next band begins 7.00 eV above that."]}, "run_times": {"this_property": ["Our DFT code, r²SCAN+rVV10 single point with density of states (16 atoms, 5×5×5 k-mesh, 11×11×11 k-mesh for the density of states): 1.7 min on 16 vCPUs (Intel Xeon)."]}}